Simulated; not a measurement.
{"formula": "YPt2Zn", "space_group": "Pnma", "property": "optical response and colour of a metal", "method": {"name": "r²SCAN", "program": "dft", "known_error": "In our tests on 21 metals, its reflectance near 633 nm missed the measured one by 4 percentage points in the median, but by 19 to 28 in copper, TiN and AuAl₂, and in an earlier test by 38 in VN."}, "notes": ["The spectrum is that of independent particles, without local fields or spin–orbit coupling. The free electrons' damping isn't calculated, but taken as 0.1 eV. The transitions between bands are smeared by 0.1 eV, and their lifetimes, which would smooth peaks and dips, are left out.", "A reflectance is a flat surface's at normal incidence, and the colour is that of its mirror reflection in daylight. They and ε are means over polarisations. The film is free-standing and has that mean ε, and the sunlight is AM1.5G. The sphere is far smaller than the wavelength, and a value for a range is a mean over photon energy. The dip is the lowest clear local minimum from 390 to 750 nm, and its place is only rough.", "The lowest plasmon is taken as the first energy at which ε₁ rises through zero with an ε₂ under 2, or under 5 if that zero is sharp. The strongest peak of energy loss can lie far higher. Over 8 eV ε₁ often grazes zero, so the plasmon can be many eV wide, and another zero could have counted. Its energy hasn't been tested against measurement."], "values": {"unscreened_plasma_energy_of_free_electrons_eV": 3.92, "least_unscreened_plasma_energy_over_polarisations_eV": 3.21, "polarisation_of_plasmon_and_onset": "along b", "lowest_plasmon_eV": 12.72, "interband_onset_eV": null, "reflectance_percent": {"450 nm": 55, "550 nm": 54, "633 nm": 51, "650 nm": 51}, "permittivity_at_633_nm": {"ε1": 4.2, "ε2": 21}, "dip_in_reflectance": {"wavelength_nm": 720, "reflectance_percent": 50}, "interband_ε2": {"0.5 eV": 72, "0.75 eV": 36, "1 eV": 25, "1.25 eV": 21, "1.5 eV": 19, "2 eV": 21, "3 eV": 15, "5 eV": 6.4}, "colour_CIELAB": {"L*": 78, "a*": 0, "b*": -1, "C*": 1}, "sunlight_absorbed_by_an_opaque_piece_percent": 43, "daylight_through_a_10_nm_film_percent": 22, "width_of_hyperbolic_range_eV": 0.0, "absorption_of_a_small_sphere_in_water_um2_per_um3": {"400 to 700 nm": 14, "700 to 1350 nm": 6.5}, "mean_interband_ε2_from_800_to_2500_nm": 30}, "structure": {"cell": {"a": 7.203, "b": 7.107, "c": 5.616}, "sites": [["Y", "4c", 0.0273, 0.25, 0.1427], ["Pt", "8d", 0.1874, 0.0486, 0.5841], ["Zn", "4c", 0.388, 0.25, 0.8535]], "relaxed_in": "r²SCAN", "starting_structure": "a calculated one from the Alexandria database"}, "ground_state": {"method": "r²SCAN", "program": "dft", "energy_above_hull_meV_per_atom": 60, "magnetic_order": "none"}, "notes_on_the_results": {"notes": ["The free electrons' plasma energy is 3.92 eV (3.2 along a, 5.0 along b and 3.2 along c). The plasmon is given for light polarised along b, where the crystal conducts best. That polarisation's ε₁ first rises through zero at 1.59 eV, but with an ε₂ of 15 that is too damped to count as a plasmon. The lowest zero that is sharp, or has little loss, is the plasmon at 12.72 eV.", "For light polarised along b, the ε₂ of the transitions between bands is already over 1 at 0.3 eV, the lowest energy that is looked at, so no onset is given. A clear window, in which it stays under 1 just above the plasmon, is looked for only where the plasmon lies under 5 eV.", "At 633 nm, depending on the polarisation, it reflects 47% along a, 51% along b and 56% along c, a contrast of 9 points.", "The absorption of a small sphere of it in water has no strong, clear peak between 0.5 and 5 eV, but rises to 74 μm² per μm³ by 5 eV. The sphere's plasmon needs ε₁ near −3.5 and a small ε₂.", "From 5.61 eV to 6.73 eV, ε₁ is negative for one polarisation and positive for another, and that is the widest of several such stretches. But to count as hyperbolic it has to be larger in size than ε₂ in both, and no such range is 0.05 eV wide. Within that stretch it comes nearest at 6.12 eV, where ε is −0.91 + 5.2i along a, −0.66 + 5.3i along b and 0.51 + 5.0i along c."]}, "run_times": {"this_property": ["r²SCAN single point with independent-particle optics (16 atoms, 200 k-points, 100-point k-mesh for the optics, 265 bands, k·p interpolation between the k-points): 5.9 min on 4 vCPUs (Intel Xeon)."]}}